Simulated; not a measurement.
{"formula": "Cd2TeSe", "space_group": "I-42d", "property": "surface energy and band edges", "of": {"face": "(1 1 0)", "termination": "Cd, with TeSe at 0.10 Å beneath it as cut"}, "method": {"name": "r²SCAN+rVV10 on a slab, with HSE06 for the band edges that are marked so", "program": "dft", "known_error": "In our tests on ten faces, ionisation energies were on average 0.4 eV off in HSE06 and 0.8 in r²SCAN, and up to 1.1 and 1.7 too low (MgO), and seven faces' affinities 0.3 and 0.4 eV off on average, and up to 0.9 and 1.2; the surface energy is untested."}, "notes": ["The cut breaks 3.6 Cd–Se (2.65 Å) and 3.6 Cd–Te (2.81 Å) bonds per nm², for the two new faces together.", "The slab is bare and stoichiometric. A learned potential (PET-OMat) chose its cut and starting positions, from which r²SCAN+rVV10 relaxed it, with its middle held. A reconstruction may have been missed.", "The remaining notes are on the crystal's structure and ground state.", "Without spin–orbit coupling, a narrow gap in r²SCAN+rVV10 of a compound of Sb, Te, Hg or Tl can be too wide as well as too narrow.", "With spin–orbit coupling a gap in r²SCAN+rVV10 is usually too narrow, so it needn't be nearer the real one than the gap without."], "structure": {"cell": {"a": 6.309, "c": 12.603}, "sites": [["Cd", "8d", 0.2721, 0.25, 0.125], ["Te", "4a", 0, 0, 0], ["Se", "4b", 0, 0, 0.5]], "relaxed_in": "r²SCAN+rVV10", "starting_structure": "a calculated one from the Alexandria database", "slab": {"atoms": 40, "thickness_A": 22.3, "surface_cell": {"a": 7.72, "b": 7.72, "gamma": 109.4}}}, "values": {"surface_energy_J_per_m2": 0.41, "ionisation_energy_eV": 5.71, "electron_affinity_eV": 4.68, "ionisation_energy_hse06_eV": 5.96, "electron_affinity_hse06_eV": 4.49, "gap_at_face_eV": 1.03, "tensile_surface_stress_averaged_over_directions_N_per_m": 0.3, "outer_atoms_move_out_from_slab_middle_A": {"Cd": -0.61}}, "ground_state": {"method": "r²SCAN+rVV10", "program": "dft", "energy_above_hull_meV_per_atom": 7, "magnetic_order": "none"}, "notes_on_the_results": {"notes": ["The values leave out spin–orbit coupling, which takes the crystal's gap from 1.03 to 0.85 eV, and can move both band edges."]}, "run_times": {"this_property": ["The learned potential PET-OMat, first guess at the structure, which DFT may not use (8 atoms): 13 s on 4 vCPUs (AMD EPYC).", "The learned potential PET-OMat, screening and relaxations of candidate slabs, 3 runs (at most 128 atoms): from 44 s (1 face) to 5.2 min (13 faces) on 16 vCPUs, summing to 7.2 min.", "r²SCAN+rVV10 relaxation in a fixed cell, 6 runs (cell with vacuum): from 1.9 min (16 atoms, 9 k-points, 4 steps) to 20 min (64 atoms, 3 k-points, 5 steps) on 16 vCPUs, summing to 42 min.", "r²SCAN+rVV10 single point, 6 runs (cell with vacuum): from 34 s (24 atoms, 16 k-points) to 7.1 min (64 atoms, 8 k-points) on 16 vCPUs, summing to 15 min.", "r²SCAN+rVV10 single point, 6 runs: from 23 s (8 atoms, 4×4×4 k-mesh) to 96 s (16 atoms, 16 k-points, cell with vacuum) on 4 vCPUs, summing to 5.0 min.", "r²SCAN+rVV10 single point with band energies, 3 runs (cell with vacuum): from 65 s (24 atoms, 16 k-points, bands at 16 k-points) to 27 min (64 atoms, 8 k-points, bands at 14 k-points) on 16 vCPUs (AMD EPYC), summing to 32 min.", "r²SCAN+rVV10 single point with band energies, 2 runs (8 atoms, bands at 1 k-point): 23 s (32 k-points) and 25 s (75 k-points) on 4 vCPUs (Intel Xeon).", "HSE06 single point, 3 runs: from 57 s (8 atoms, 75 k-points) to 5.8 min (24 atoms, 4 k-points, cell with vacuum) on 16 vCPUs (AMD EPYC), summing to 8.8 min.", "HSE06 single point (40 atoms, 2 k-points, cell with vacuum): 16 min on 32 vCPUs (AMD EPYC).", "Together these used 37 vCPU-hours.", "These runs were for 3 cuts of its faces together."]}}